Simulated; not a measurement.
{"formula": "NaSr4Sb3O12", "space_group": "P2_1/c", "property": "elastic stiffness", "method": {"name": "r²SCAN, from the stresses under strains of about 1% with the atoms relaxed, at 0 K", "program": "dft", "known_error": "In our tests of r²SCAN on semiconductors and insulators without moments, the bulk modulus was typically 6% from the measured one (167 crystals), and the shear modulus 4%, mostly too high (57)."}, "notes": ["The constants are the independent ones, in Voigt's notation, with x along a and y in the plane of a and b.", "The first three moduli are a polycrystal's, as Hill's means of Reuss's and Voigt's bounds, and they give the sound speeds and the Debye temperature. The hydrostatic bulk modulus is a single crystal's, in the limit of zero pressure. The minimum conductivity is Cahill's estimate of what vibrations alone would carry in the same solid fully disordered, at high temperature, and isn't the crystal's.", "An elastically stable crystal can still have unstable vibrations.", "The values leave out spin–orbit coupling.", "The remaining notes are on the crystal's structure and ground state.", "The gap in r²SCAN is typically 20 to 30% too narrow, by our tests."], "structure": {"cell": {"a": 8.119, "b": 8.103, "c": 11.453, "beta": 134.83}, "sites": [["Na", "2a", 0, 0, 0], ["Sr", "4e", 0.0268, 0.246, 0.2617], ["Sr", "4e", 0.4618, 0.7454, 0.7262], ["Sb", "2b", 0.5, 0, 0], ["Sb", "2c", 0, 0, 0.5], ["Sb", "2d", 0.5, 0, 0.5], ["O", "4e", 0.015, 0.7282, 0.0391], ["O", "4e", 0.2144, 0.5352, 0.9643], ["O", "4e", 0.2393, 0.5353, 0.4667], ["O", "4e", 0.2844, 0.0373, 0.7498], ["O", "4e", 0.3039, 0.0339, 0.2721], ["O", "4e", 0.4863, 0.2499, 0.0288]], "relaxed_in": "r²SCAN", "starting_structure": "a calculated one from the Materials Project"}, "values": {"bulk_modulus_GPa": 124, "shear_modulus_GPa": 66.9, "young_modulus_GPa": 170, "poisson_ratio": 0.27, "elastically_stable": true, "elastic_constants_GPa": {"C11": 215, "C12": 77.6, "C13": 77.5, "C22": 221, "C23": 80.3, "C33": 215, "C44": 71.4, "C55": 56.6, "C66": 69.5, "C15": -4.0, "C25": -9.1, "C35": -1.9, "C46": 2.2}, "density_g_per_cm3": 5.78, "hydrostatic_bulk_modulus_GPa": 124, "bulk_modulus_bounds_GPa": [124, 125], "shear_modulus_bounds_GPa": [66.5, 67.2], "universal_anisotropy_index": 0.05, "bulk_over_shear_modulus": 1.86, "young_moduli_along_x_y_z_GPa": [175, 178, 172], "linear_compressibilities_along_x_y_z_per_TPa": [2.75, 2.61, 2.7], "longitudinal_sound_speed_km_per_s": 6.08, "transverse_sound_speed_km_per_s": 3.4, "mean_sound_speed_km_per_s": 3.78, "debye_temperature_K": 475, "minimum_lattice_thermal_conductivity_W_per_m_K": 1.3}, "measured": ["Measured on Sr4NaSb3O12 (cubic): density 5.52 g/cm³."], "ground_state": {"method": "r²SCAN", "program": "dft", "energy_above_hull_meV_per_atom": 15, "magnetic_order": "none"}, "run_times": {"this_property": ["r²SCAN relaxation in a fixed cell for the elastic constants, 9 runs (40 atoms, 36 k-points): from 10 s (2 steps) to 63 s (4 steps) on 16 vCPUs, summing to 6.2 min."]}}